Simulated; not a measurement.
{"formula": "CdZnTeSe", "space_group": "I2_12_12_1", "property": "piezoelectric response", "method": {"name": "r²SCAN+rVV10, from the Berry phases and stresses of strained cells, the Born charges and the vibrations at Γ, at 0 K, with the response to a field in r²SCAN", "program": "dft", "known_error": "In our tests of r²SCAN on three crystals like wurtzite, d₃₃ was 2 to 20% from the measured one, and a soft crystal's coefficients, or those whose electrons' and atoms' parts largely cancel, can be much further off."}, "notes": ["The coefficients are the independent ones of one domain, in Voigt's notation, with x along a and y in the plane of a and b. e is for a held strain, and d for a free crystal. Both change sign in the inverted crystal.", "The values leave out spin–orbit coupling.", "The remaining notes are on the crystal's structure and ground state.", "Without spin–orbit coupling, a narrow gap in r²SCAN+rVV10 of a compound of Sb, Te, Hg or Tl can be too wide as well as too narrow.", "With spin–orbit coupling a gap in r²SCAN+rVV10 is usually too narrow, so it needn't be nearer the real one than the gap without."], "caution": "Some of these results are doubtful; see the notes after them.", "values": {"largest_longitudinal_e_C_per_m2": 0.1, "largest_longitudinal_d_pC_per_N": 1.8, "largest_shear_d_pC_per_N": 3.4, "size_of_hydrostatic_d_pC_per_N": 0.0, "largest_longitudinal_g_mV_m_per_N": 19.6, "largest_thickness_coupling_k2_percent": 0.1, "largest_shear_thickness_coupling_k2_percent": 0.3, "largest_clamped_film_e31f_C_per_m2": 0.09, "largest_harvesting_figure_GPa": 0.09, "e_C_per_m2": {"e14": -0.09, "e25": -0.09, "e36": -0.07}, "d_pC_per_N": {"d14": -3.4, "d25": -3.3, "d36": -2.6}, "elastic_constants_GPa": {"C11": 70.4, "C12": 45.8, "C13": 45.3, "C22": 71.2, "C23": 45.2, "C33": 65.7, "C44": 26.6, "C55": 26.9, "C66": 27.6}}, "structure": {"cell": {"a": 6.113, "b": 6.133, "c": 11.994}, "sites": [["Cd", "4c", 0, 0.25, 0.1165], ["Zn", "4c", 0, 0.25, 0.6147], ["Te", "4a", 0.2758, 0, 0.25], ["Se", "4b", 0.25, 0.527, 0]], "relaxed_in": "r²SCAN+rVV10", "starting_structure": "a calculated one from the Open Quantum Materials Database"}, "ground_state": {"method": "r²SCAN+rVV10", "program": "dft", "energy_above_hull_meV_per_atom": 44, "magnetic_order": "none"}, "notes_on_the_results": {"notes": ["The longitudinal e is largest in size along (x, y, z) = (0.58, 0.58, 0.58), at −0.10 C/m². Of that, +0.75 comes from the electrons with the atoms held, and −0.85 from the atoms' shifts.", "A plate's most nearly longitudinal thickness vibration has a coupling k² of up to 0.1%, with the plate's normal along (x, y, z) = (0.57, 0.57, 0.58). Along it, the static permittivity with the cell held is 10.3, and the stiffness against stretching is 89 GPa. A shear thickness vibration's k² is up to 0.3%, with the normal along (x, y, z) = (0.71, 0.71, 0.00). Its motion is along (x, y, z) = (0.00, 0.00, 1.00), with an e of 0.09 C/m² in size and a stiffness at zero field of 26.8 GPa. The static permittivity along that normal is 10.4.", "In a film that its substrate holds in the plane, the transverse coefficient e₃₁,f, which is the charge on its faces for a stretch in the plane, is up to 0.09 C/m² in size, with the film's normal along a. With that normal, e₃₁,f is −0.09 C/m² for a stretch along (x, y, z) = (0.00, 0.71, 0.71), against +0.09 for one across that. Of the −0.09, +0.64 comes from the electrons with the atoms held, and −0.73 from the atoms' shifts. The harvesting figure e₃₁,f²/ε is up to 0.09 GPa, with the normal along a, where the film's relative permittivity is 10.4.", "In size, the largest longitudinal d is 1.8 pC/N, along (x, y, z) = (0.58, 0.58, 0.58). The largest voltage coefficient g of a plate with electrodes on its faces, which is d over the free crystal's permittivity, both along its normal, is 19.6 mV m/N, along (x, y, z) = (0.58, 0.58, 0.58). The largest shear coefficient of any cut is 3.4 pC/N in size, with the field along a, and the shear in the plane normal to the field. The crystal isn't polar, so an equal pressure on all sides gives no polarisation.", "The electrons' and the atoms' parts largely cancel, so e and the figures that follow from it are rough."]}, "run_times": {"this_property": ["r²SCAN+rVV10 finite-difference Γ-point phonons with their ground state (8 atoms, 96 k-points): 65 s on 16 vCPUs (AMD EPYC).", "r²SCAN DFPT permittivity and Born charges with their ground state (8 atoms, 96 k-points, 384-point k-mesh for the density and further k-points of its own for the field's response): 70 s on 16 vCPUs (AMD EPYC).", "r²SCAN+rVV10 single point with Berry-phase polarisation, 4 runs (8 atoms, 6×6×6 k-mesh): 26 to 42 s each on 4 vCPUs (AMD EPYC), summing to 2.3 min.", "r²SCAN+rVV10 single point with Berry-phase polarisation, 3 runs (8 atoms, 6×6×6 k-mesh): 14 to 19 s each on 16 vCPUs (AMD EPYC), summing to 47 s.", "Together these used 58 vCPU-minutes."]}}